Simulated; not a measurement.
{"material": "amorphous B₀.₇Dy₀.₃O₁.₅ on Si", "family": "amorphous insulators on silicon, germanium and other cubic channels", "design": {"channel": "Si", "host": "B", "guest": "Dy", "share": 0.3, "nitrogen": 0}, "what": "one cell of amorphous B₀.₇Dy₀.₃O₁.₅", "formula": "Dy15B35O75", "method": "Quenched from the melt with the learned potential PET-MAD, which also gave the vibrations, and relaxed with its cell in r²SCAN (our DFT code). The gap with vibrations is from one snapshot, so its difference from the gap at rest is noisy. A gap is at Γ. It passes over one filled level for every 20 anions, and up to as many empty ones that are spread over fewer than ten atoms. The optical permittivity is from r²SCAN in VASP.", "check_against_measurements": {"summary": "This method failed its check, against internal photoemission from one group on 12 channels and photoemission from seven groups on silicon. Between channels, a change in the insulator's conduction edge over the channel's valence edge was 0.68 eV off (root mean square), where 0.5 was allowed and predicting no change gives 0.70. A change of insulator was 0.69 eV off for electrons, against 0.64, and 0.87 for holes, against 0.92. Without silica, both were about twice as far off as predicting no change. Against internal photoemission, the conduction edges of insulators other than silica lay 0.5 eV too low on silicon, on average, and 0.5 eV too high on germanium. Barriers for holes were 0.7 eV too high on average, and Al₂O₃'s and HfO₂'s on silicon 0.9 to 2.3 eV too high. Nine of the alloy channels weren't compared, SiGe among them. The channel's gap, which the barrier for electrons subtracts, is unchecked, as are the density, the permittivity and the bonds.", "properties": {}}, "known_limit": "Where our DFT code holds a lanthanide's 4f shell in the core, it uses pslibrary's PAW files with an added f projector. That projector was set by agreement with VASP, so a repeat in VASP isn't wholly independent.", "caveats": ["The learned potential treated Dy as Y. DFT has Dy with its 4f shell in the core, so the edges leave out any 4f levels.", "By our own rule, a cell is partly crystallised if its cations' strongest Bragg peak is over half a perfect crystal's. Glassy ones have 0.15 to 0.4 of it, and some lie between.", "The hybrid's gaps of these glasses can miss those of real films by about 2 eV either way. Silica's is 9.9 eV against a measured 8.9 (Afanas'ev and Stesmans, 2000)."], "quench_ps": 13.8, "partly_crystallised": false, "density_g_cm3": 4.189, "optical_permittivity_zz": 2.64, "gap_ev": {"r2scan": 5.176, "hse06": 6.334, "dielectric_dependent_pbe0": 8.38, "dielectric_dependent_pbe0_with_vibrations": 8.094}, "cations": {"B": {"anions_around": 3.057, "median_bond_angstrom": 1.38}, "Dy": {"anions_around": 7.267, "median_bond_angstrom": 2.327}}, "largest_force_left_ev_angstrom": 0.056, "structure_from_learned_potential": {"lattice_angstrom": [[11.839, 0.0, 0.0], [0.0, 11.839, 0.0], [0.0, 0.0, 11.839]], "sites_fractional": [["O", 0.1768, 0.6578, 0.5425], ["O", 0.1368, 0.7626, 0.7232], ["O", 0.5362, 0.5011, 0.2372], ["O", 0.3148, 0.6703, 0.1779], ["B", 0.8812, 0.4758, 0.8947], ["O", 0.1266, 0.1492, 0.4421], ["B", 0.2872, 0.3006, 0.5873], ["O", 0.356, 0.225, 0.9477], ["B", 0.5056, 0.5042, 0.9286], ["O", 0.914, 0.6642, 0.1391], ["O", 0.8341, 0.5177, 0.7961], ["O", 0.5605, 0.9015, 0.3914], ["B", 0.9591, 0.996, 0.5704], ["O", 0.0368, 0.3008, 0.5398], ["B", 0.5087, 0.8126, 0.4131], ["O", 0.6235, 0.8145, 0.0498], ["B", 0.556, 0.2336, 0.121], ["B", 0.0064, 0.8087, 0.3286], ["B", 0.2119, 0.4504, 0.729], ["B", 0.6941, 0.0814, 0.234], ["Dy", 0.6286, 0.9985, 0.0196], ["Dy", 0.1208, 0.6334, 0.1685], ["Dy", 0.2996, 0.1206, 0.1095], ["B", 0.8968, 0.5612, 0.1874], ["O", 0.4372, 0.982, 0.0428], ["B", 0.7676, 0.6144, 0.7925], ["Dy", 0.6184, 0.6278, 0.5379], ["O", 0.7318, 0.1194, 0.3345], ["B", 0.1584, 0.7061, 0.6364], ["O", 0.7478, 0.6573, 0.6815], ["O", 0.2827, 0.1258, 0.3126], ["B", 0.9278, 0.3196, 0.5151], ["O", 0.674, 0.4263, 0.5335], ["O", 0.951, 0.7152, 0.8958], ["Dy", 0.2661, 0.706, 0.8683], ["O", 0.0818, 0.3163, 0.3415], ["B", 0.9724, 0.3062, 0.3149], ["B", 0.1374, 0.6702, 0.428], ["O", 0.1907, 0.4684, 0.118], ["O", 0.6792, 0.3165, 0.6984], ["O", 0.4014, 0.7238, 0.7398], ["O", 0.428, 0.9947, 0.7027], ["B", 0.1502, 0.9263, 0.2347], ["B", 0.3967, 0.7313, 0.1327], ["O", 0.9039, 0.8514, 0.3296], ["O", 0.1234, 0.8823, 0.9154], ["O", 0.318, 0.3986, 0.2596], ["O", 0.662, 0.165, 0.1532], ["O", 0.2111, 0.0685, 0.9232], ["O", 0.9239, 0.2822, 0.2133], ["O", 0.7545, 0.1181, 0.926], ["B", 0.385, 0.8944, 0.9943], ["Dy", 0.6971, 0.2925, 0.8856], ["O", 0.6058, 0.3513, 0.1257], ["O", 0.9882, 0.4951, 0.1978], ["O", 0.123, 0.6528, 0.9823], ["O", 0.7212, 0.6581, 0.8845], ["O", 0.196, 0.6159, 0.3506], ["O", 0.8209, 0.9323, 0.9537], ["Dy", 0.8032, 0.7523, 0.0141], ["O", 0.0099, 0.225, 0.9487], ["Dy", 0.7575, 0.9307, 0.3982], ["B", 0.5827, 0.4008, 0.4554], ["Dy", 0.3874, 0.5671, 0.3215], ["O", 0.8352, 0.839, 0.7029], ["Dy", 0.0348, 0.3554, 0.0709], ["O", 0.3004, 0.4059, 0.6619], ["O", 0.4928, 0.471, 0.4668], ["B", 0.9996, 0.1651, 0.8564], ["O", 0.12, 0.3781, 0.7484], ["O", 0.4915, 0.2202, 0.8056], ["O", 0.8899, 0.3205, 0.403], ["O", 0.0386, 0.9636, 0.6332], ["O", 0.9358, 0.0617, 0.8541], ["O", 0.5581, 0.4215, 0.8713], ["O", 0.3188, 0.9044, 0.8968], ["Dy", 0.3208, 0.1256, 0.7828], ["O", 0.7913, 0.5225, 0.2304], ["B", 0.4643, 0.2248, 0.9189], ["B", 0.5058, 0.9618, 0.768], ["B", 0.7677, 0.7733, 0.6446], ["B", 0.2072, 0.9548, 0.9186], ["O", 0.3993, 0.2576, 0.5707], ["O", 0.218, 0.5526, 0.7729], ["O", 0.8377, 0.3888, 0.9531], ["B", 0.7375, 0.3563, 0.61], ["B", 0.5463, 0.4549, 0.136], ["O", 0.1367, 0.9866, 0.3337], ["B", 0.8366, 0.0396, 0.9144], ["O", 0.7121, 0.7963, 0.5453], ["O", 0.2331, 0.3199, 0.4796], ["B", 0.4567, 0.6288, 0.7604], ["O", 0.8493, 0.3371, 0.5981], ["O", 0.4975, 0.7389, 0.1917], ["O", 0.6914, 0.686, 0.1766], ["B", 0.601, 0.7504, 0.1397], ["Dy", 0.9846, 0.8776, 0.7956], ["O", 0.6958, 0.9727, 0.202], ["B", 0.1179, 0.2682, 0.7123], ["O", 0.216, 0.2228, 0.6614], ["O", 0.5191, 0.5657, 0.6864], ["Dy", 0.4926, 0.3789, 0.687], ["O", 0.4643, 0.718, 0.4405], ["O", 0.4411, 0.5856, 0.8737], ["Dy", 0.3921, 0.2632, 0.3666], ["O", 0.4605, 0.2084, 0.1825], ["B", 0.2401, 0.3806, 0.1736], ["O", 0.382, 0.7816, 0.028], ["O", 0.553, 0.2065, 0.9949], ["O", 0.0861, 0.8231, 0.2382], ["B", 0.1222, 0.2713, 0.4503], ["O", 0.9825, 0.5191, 0.9381], ["O", 0.045, 0.1883, 0.7521], ["B", 0.0203, 0.6332, 0.9351], ["B", 0.1839, 0.0902, 0.3627], ["O", 0.8743, 0.0238, 0.5124], ["O", 0.5045, 0.5126, 0.0439], ["O", 0.2124, 0.9572, 0.1472], ["Dy", 0.7408, 0.3047, 0.2703], ["O", 0.202, 0.2761, 0.1371], ["O", 0.5808, 0.9414, 0.84], ["O", 0.043, 0.7351, 0.4148], ["O", 0.5891, 0.3108, 0.3877], ["O", 0.6857, 0.6238, 0.3703], ["B", 0.7144, 0.6091, 0.2646]]}, "structure_after_r2scan": {"lattice_angstrom": [[11.598, -0.124, 0.022], [-0.124, 11.897, 0.206], [0.022, 0.206, 11.541]], "sites_fractional": [["O", 0.1257, 0.631, 0.5556], ["O", 0.1424, 0.7529, 0.7199], ["O", 0.5664, 0.5119, 0.2295], ["O", 0.3028, 0.6763, 0.1705], ["B", 0.8771, 0.465, 0.9037], ["O", 0.1325, 0.1428, 0.4584], ["B", 0.2806, 0.3055, 0.5909], ["O", 0.3421, 0.1838, 0.9389], ["B", 0.4896, 0.4982, 0.9285], ["O", 0.9089, 0.658, 0.148], ["O", 0.8173, 0.5051, 0.8079], ["O", 0.5559, 0.9151, 0.4015], ["B", 0.9686, 0.004, 0.5517], ["O", 0.0391, 0.2956, 0.5467], ["B", 0.5012, 0.8256, 0.422], ["O", 0.623, 0.8212, 0.0467], ["B", 0.5589, 0.2315, 0.1219], ["B", 0.9996, 0.7915, 0.3328], ["B", 0.1966, 0.4581, 0.7022], ["B", 0.6972, 0.0868, 0.2383], ["Dy", 0.6411, 0.0035, 0.0226], ["Dy", 0.1115, 0.6278, 0.1863], ["Dy", 0.3109, 0.1187, 0.1289], ["B", 0.885, 0.5524, 0.1949], ["O", 0.4488, 0.9862, 0.0689], ["B", 0.7653, 0.6109, 0.8019], ["Dy", 0.6246, 0.6434, 0.5397], ["O", 0.7246, 0.1276, 0.3412], ["B", 0.1524, 0.6564, 0.6656], ["O", 0.7588, 0.6613, 0.6892], ["O", 0.292, 0.1228, 0.3298], ["B", 0.9279, 0.3211, 0.5178], ["O", 0.6713, 0.4438, 0.5426], ["O", 0.955, 0.7141, 0.8973], ["Dy", 0.2613, 0.7117, 0.8742], ["O", 0.0863, 0.3006, 0.3395], ["B", 0.9743, 0.291, 0.3144], ["B", 0.1241, 0.6427, 0.4376], ["O", 0.1888, 0.4693, 0.1327], ["O", 0.6788, 0.3166, 0.6986], ["O", 0.4083, 0.7357, 0.75], ["O", 0.4565, 0.0015, 0.6727], ["B", 0.1462, 0.9281, 0.2462], ["B", 0.3865, 0.7416, 0.1267], ["O", 0.9047, 0.8463, 0.3511], ["O", 0.1597, 0.8601, 0.9205], ["O", 0.3417, 0.4087, 0.2575], ["O", 0.6685, 0.1679, 0.148], ["O", 0.1786, 0.0204, 0.7966], ["O", 0.927, 0.2646, 0.2119], ["O", 0.7682, 0.1242, 0.9202], ["B", 0.3919, 0.9167, 0.0006], ["Dy", 0.6935, 0.2905, 0.8877], ["O", 0.6076, 0.3524, 0.1207], ["O", 0.9759, 0.4831, 0.2035], ["O", 0.1234, 0.6405, 0.9903], ["O", 0.7174, 0.6527, 0.8945], ["O", 0.2093, 0.6067, 0.3693], ["O", 0.8234, 0.9389, 0.9691], ["Dy", 0.8059, 0.7548, 0.0154], ["O", 0.0491, 0.223, 0.9438], ["Dy", 0.76, 0.9386, 0.4058], ["B", 0.5861, 0.4141, 0.4576], ["Dy", 0.395, 0.5814, 0.3201], ["O", 0.8447, 0.846, 0.7187], ["Dy", 0.043, 0.3507, 0.0723], ["O", 0.2959, 0.4162, 0.6549], ["O", 0.4848, 0.4683, 0.4673], ["B", 0.0105, 0.1696, 0.8523], ["O", 0.0986, 0.3971, 0.7173], ["O", 0.4887, 0.2261, 0.8042], ["O", 0.8928, 0.3125, 0.4041], ["O", 0.0467, 0.9546, 0.6065], ["O", 0.9556, 0.0592, 0.8658], ["O", 0.5535, 0.4253, 0.8718], ["O", 0.3406, 0.958, 0.8991], ["Dy", 0.3301, 0.1219, 0.7425], ["O", 0.776, 0.5103, 0.2326], ["B", 0.4525, 0.2087, 0.9164], ["B", 0.5251, 0.9734, 0.7529], ["B", 0.7782, 0.7806, 0.6577], ["B", 0.221, 0.9478, 0.8761], ["O", 0.3928, 0.2548, 0.5858], ["O", 0.1991, 0.5693, 0.7372], ["O", 0.8441, 0.3712, 0.9653], ["B", 0.7387, 0.3686, 0.6132], ["B", 0.5509, 0.4533, 0.1311], ["O", 0.1398, 0.9818, 0.3505], ["B", 0.8494, 0.0418, 0.9187], ["O", 0.7191, 0.8076, 0.5564], ["O", 0.2358, 0.3224, 0.4753], ["B", 0.4523, 0.6349, 0.7625], ["O", 0.8532, 0.356, 0.5978], ["O", 0.4894, 0.7379, 0.1881], ["O", 0.6813, 0.6754, 0.1646], ["B", 0.5969, 0.7481, 0.133], ["Dy", 0.0164, 0.8825, 0.7841], ["O", 0.7053, 0.9787, 0.2103], ["B", 0.088, 0.2825, 0.6808], ["O", 0.2016, 0.2363, 0.664], ["O", 0.5137, 0.5754, 0.6855], ["Dy", 0.494, 0.3884, 0.6865], ["O", 0.4587, 0.7277, 0.4472], ["O", 0.42, 0.5758, 0.8718], ["Dy", 0.4015, 0.2703, 0.3739], ["O", 0.4693, 0.209, 0.1978], ["B", 0.2539, 0.3857, 0.1781], ["O", 0.3749, 0.8011, 0.0215], ["O", 0.5436, 0.2042, 0.9972], ["O", 0.0853, 0.8235, 0.2483], ["B", 0.1289, 0.263, 0.4506], ["O", 0.9788, 0.5146, 0.9415], ["O", 0.0108, 0.2096, 0.7397], ["B", 0.0186, 0.6288, 0.94], ["B", 0.1905, 0.0832, 0.3789], ["O", 0.8803, 0.0449, 0.5035], ["O", 0.4831, 0.5007, 0.0478], ["O", 0.2044, 0.9684, 0.1541], ["Dy", 0.745, 0.309, 0.2657], ["O", 0.2243, 0.2806, 0.1404], ["O", 0.5887, 0.9593, 0.8394], ["O", 0.0244, 0.6855, 0.3849], ["O", 0.6008, 0.3243, 0.3931], ["O", 0.6649, 0.6206, 0.3664], ["B", 0.6758, 0.5846, 0.2547]]}, "run_times": ["r²SCAN and HSE06 on the channel's crystal in our DFT code (8 atoms): 26 s on 16 vCPUs (Intel Xeon).", "melt, quench and vibrations of the glass with PET-MAD, 6 runs (125 atoms): 1,876 to 4,051 s each on 4 vCPUs (AMD EPYC, Intel Xeon).", "r²SCAN relaxation of the glass in our DFT code, 6 runs (125 atoms): 214 to 1,326 s each on 16 vCPUs (AMD EPYC, Intel Xeon).", "levels of the glass in our DFT code, once with HSE06 and twice with dielectric-dependent PBE0, 6 runs (125 atoms): 291 to 507 s each on 16 vCPUs (AMD EPYC, Intel Xeon).", "melt and quench of the insulator on the channel with PET-MAD, 10 runs (229 atoms): 967 to 2,724 s each on 16 vCPUs (AMD EPYC, Intel Xeon).", "r²SCAN relaxation of the stack in our DFT code, 10 runs (229 atoms): 106 to 432 s each on 16 vCPUs (AMD EPYC, Intel Xeon)."]}